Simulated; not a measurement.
{"formula": "TlZn(SO4)Cl", "space_group": "P2_1/c", "property": "band gap", "method": {"name": "HSE06, without phonons or spin–orbit coupling, but for the values that name the coupling", "program": "dft", "known_error": "In our tests on ten halides of Tl or Pb, HSE06 without spin–orbit coupling missed the measured gap by 0.3 eV on average, either way."}, "notes": ["The change that spin–orbit coupling makes to the gap is from HSE06 made self-consistent with it.", "In our tests on five halides of Tl or Pb, HSE06's gap with the coupling was 0.4 to 1.0 eV narrower than the measured one.", "Coordinates of k are in the reciprocal axes of the conventional cell."], "values": {"band_gap_eV": 5.71, "gap_type": "direct", "valence_top_at": "zone-boundary point k = (0.5, 0, 0)", "conduction_bottom_at": "zone-boundary point k = (0.5, 0, 0)", "least_direct_gap_eV": 5.71, "band_gap_with_spin_orbit_eV": 5.49, "least_direct_gap_with_spin_orbit_eV": 5.49}, "structure": {"cell": {"a": 7.223, "b": 9.594, "c": 8.113, "beta": 94.11}, "sites": [["Tl", "4e", 0.1299, 0.0888, 0.291], ["Zn", "4e", 0.4053, 0.6997, 0.4623], ["S", "4e", 0.3884, 0.0624, 0.7282], ["Cl", "4e", 0.1231, 0.682, 0.5441], ["O", "4e", 0.2054, 0.0692, 0.6416], ["O", "4e", 0.385, 0.1431, 0.886], ["O", "4e", 0.4465, 0.5838, 0.2665], ["O", "4e", 0.4648, 0.6189, 0.8729]], "relaxed_in": "r²SCAN", "starting_structure": "a measured one from the Crystallography Open Database"}, "ground_state": {"method": "r²SCAN", "program": "dft", "energy_above_hull_meV_per_atom": 0, "band_gap_eV": 4.93, "band_gap_with_spin_orbit_eV": 4.71, "magnetic_order": "none"}, "run_times": {"this_property": ["HSE06 single point with band energies, 2 runs (32 atoms): 33 s (8 k-points, bands at 1 k-point) and 44 s (12 k-points, bands at 6 k-points) on 16 vCPUs (AMD EPYC).", "HSE06+SOC single point with band energies (32 atoms, 8 k-points, bands at 1 k-point): 2.6 min on 32 vCPUs (AMD EPYC).", "Together these used 1.8 vCPU-hours."]}}